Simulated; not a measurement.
{"formula": "KCd2Zn2P3", "space_group": "R-3m", "property": "elastic stiffness", "method": {"name": "r²SCAN, from the stresses under strains of about 1% with the atoms relaxed, at 0 K", "program": "dft", "known_error": "In our tests of r²SCAN on semiconductors and insulators without moments, the bulk modulus was typically 6% from the measured one (167 crystals), and the shear modulus 4%, mostly too high (57)."}, "notes": ["The constants are the independent ones, in Voigt's notation, with x along a and y in the plane of a and b.", "The first three moduli are a polycrystal's, as Hill's means of Reuss's and Voigt's bounds, and they give the sound speeds and the Debye temperature. The hydrostatic bulk modulus is a single crystal's, in the limit of zero pressure. The minimum conductivity is Cahill's estimate of what vibrations alone would carry in the same solid fully disordered, at high temperature, and isn't the crystal's.", "An elastically stable crystal can still have unstable vibrations."], "values": {"bulk_modulus_GPa": 51.4, "shear_modulus_GPa": 29.9, "young_modulus_GPa": 75.1, "poisson_ratio": 0.26, "elastically_stable": true, "elastic_constants_GPa": {"C11": 124, "C12": 36.3, "C13": 22.6, "C33": 72.2, "C44": 19.3, "C14": 4.0}, "density_g_per_cm3": 4.51, "hydrostatic_bulk_modulus_GPa": 49.2, "bulk_modulus_bounds_GPa": [49.2, 53.6], "shear_modulus_bounds_GPa": [27.4, 32.3], "universal_anisotropy_index": 0.99, "bulk_over_shear_modulus": 1.72, "young_moduli_along_x_y_z_GPa": [108, 108, 65.8], "linear_compressibilities_along_x_y_z_per_TPa": [4.71, 4.71, 10.9], "longitudinal_sound_speed_km_per_s": 4.5, "transverse_sound_speed_km_per_s": 2.57, "mean_sound_speed_km_per_s": 2.86, "debye_temperature_K": 302, "minimum_lattice_thermal_conductivity_W_per_m_K": 0.67}, "structure": {"cell": {"a": 4.088, "c": 37.237}, "sites": [["K", "3a", 0, 0, 0], ["Cd", "6c", 0, 0, 0.1999], ["Zn", "6c", 0, 0, 0.4037], ["P", "3b", 0, 0, 0.5], ["P", "6c", 0, 0, 0.2695]], "relaxed_in": "r²SCAN", "starting_structure": "a calculated one, made by putting other elements into a structure from the Materials Project or the Crystallography Open Database and relaxing it with the learned potential PET-OMat"}, "ground_state": {"method": "r²SCAN", "program": "dft", "energy_above_hull_meV_per_atom": 0, "magnetic_order": "none"}, "notes_on_the_results": {"notes": ["The remaining notes are on the crystal's structure and ground state.", "At its size, the gap in r²SCAN is typically 20 to 40% too narrow, by our tests, and can be under half the real one."]}, "run_times": {"this_property": ["r²SCAN relaxation in a fixed cell for the elastic constants, 5 runs (8 atoms, 392 k-points): from 9 s (4 steps) to 48 s (3 steps) on 16 vCPUs (Intel Xeon), summing to 1.8 min."]}}